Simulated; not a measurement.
{"material": "VCoSi on Ge(110)", "family": "metallic compounds on silicon and germanium", "design": {"semiconductor": "Ge", "face": "(110)", "contact": "VCoSi"}, "name": "VCoSi on Ge(110)", "semiconductor": "Ge", "semiconductor_face": "(110)", "contact": "VCoSi", "contact_structure": "relaxed from COD 8102916", "contact_space_group": "Pnma", "spin": "none, so any magnetic order is left out", "terminating_element": null, "segregated_element": null, "method": "Periodic cells of alternating semiconductor and contact, each with two interfaces and its own orientation of the contact, which takes the strain. The learned potential PET-MAD chose each cell's endings and arrangement. Our DFT code then relaxed all but the semiconductor's middle in r²SCAN (PAW, 480 eV). A barrier joins r²SCAN's Fermi level to the bulk's HSE06 band edges through the electrostatic potential in that middle, with spin–orbit coupling in the valence edge. It and the interface energy are means of the cell's two interfaces. The interface energy is against the bulk semiconductor and the strained contact, whose strain energy is the learned potential's, at the chemical potentials given, which are in the middle of any range that is left free, and against the pure element for any added atoms. That with no reservoir has each cell at the potentials that favour it least, of those that the two crystals allow. A relaxation has settled once its forces are under 0.12 eV/Å and the next step promises under 0.03 eV, or once they are under 0.35 eV/Å and two steps have gained under 0.03 eV.", "check_against_measurements": {"summary": "This method failed its comparison with measurements on such contacts. Against published barriers of 12 compound contacts on Si and Ge, half of them sputtered nitrides and most with one reading, it was 0.30 eV off (root mean square). The difference between two contacts was 0.36 eV off, which is worse than the 0.26 eV of predicting none, and had the right sign in only 7 of 18 pairs that differ by 0.2 eV or more. Three of the nitrides, including the worst miss, had an amorphous layer at the interface, which the calculation lacks, but it fails without them too. SiGe and interface energies are unchecked. So these values are this method's, and aren't known to be a real contact's.", "properties": {}}, "known_limit": "In the comparison with measurements, six of the seven contacts on Ge whose electron barriers were calculated under 0.35 eV measure 0.49 to 0.60 eV. So a low calculated electron barrier on Ge, or a high one for holes, is probably not a real contact's.", "notes": ["every interface is clean and at 0 K; the search lets the outer 3 to 4 Å of each crystal mix, which for a reactive metal can take up most or all of the contact, as that may be only 11 Å thick", "the search is short and can miss the lowest arrangement, and the barriers have no image lowering or band bending", "the k-mesh is shifted to leave out the zone's centre, so states at a band's very edge aren't sampled; a negative barrier means that the Fermi level lies in the band, and its size is rough", "VASP supplied the band edges' small steps from the k-mesh to the true extrema, and the spin–orbit shift"], "caution": "Some of these results are doubtful; see the notes after them.", "electron_barrier_eV": 0.55, "hole_barrier_eV": 0.1, "hse06_band_gap_eV": 0.65, "interface_energy_J_per_m2": 1.82, "interface_energy_with_no_reservoir_J_per_m2": 2.44, "values_are": "means over the cells", "cells_without_a_result": 0, "barrier_standard_error_eV": 0.07, "barrier_standard_error_is": "from the 0.14 eV by which such a contact's cells usually scatter", "chemical_potentials_against_the_elements_eV": {"Ge": 0.0, "V": -0.55, "Co": -0.55, "Si": -0.55}, "cells": [{"contact_face": "(011)", "contact_strains_percent": [5.2, -4.2], "area_angstrom2": 45.6, "formula": "Co17Ge57Si14V16", "electron_barrier_eV": 0.4, "hole_barrier_eV": 0.25, "interface_energy_J_per_m2": 1.55, "rough_electron_barriers_at_the_semiconductors_upper_and_lower_faces_from_the_field_in_its_middle_eV": [0.34, 0.46], "k_mesh": [6, 4, 1], "largest_force_eV_per_angstrom": 0.111, "relaxation_settled": true, "thickest_mixed_layer_angstrom": 0.9, "contact_atoms": 47, "contact_atoms_over_3.6_angstrom_from_the_semiconductors": 29, "structure_from_the_learned_potential": {"lattice_angstrom": [[0.0, 5.676, 0.0], [-8.027, 0.0, 0.0], [1.946, -1.243, 40.279]], "species": ["Co", "Co", "Si", "Si", "Si", "Si", "Co", "Co", "V", "V", "V", "V", "Co", "Co", "Si", "Ge", "Ge", "Co", "Ge", "Ge", "Ge", "Ge", "Ge", "Ge", "Ge", "Ge", "Ge", "Ge", "Ge", "Ge", "Ge", "Ge", "Ge", "Ge", "Ge", "Ge", "Ge", "Ge", "Ge", "Ge", "Ge", "Ge", "Ge", "Ge", "Ge", "Ge", "Ge", "Ge", "Ge", "Ge", "Ge", "Ge", "Ge", "Ge", "Ge", "Ge", "Ge", "Ge", "Ge", "Ge", "Ge", "Ge", "Ge", "Ge", "Ge", "Ge", "Ge", "Ge", "Ge", "Ge", "Ge", "Ge", "Ge", "Si", "Co", "Co", "V", "V", "V", "V", "Co", "Co", "Si", "Si", "Si", "Si", "Co", "Co", "V", "V", "V", "V", "Co", "Co", "Si", "Si", "Si", "Si", "Co", "Co", "V", "V", "V", "V"], "cartesian_positions_angstrom": [[-6.042, 0.627, -18.498], [-2.021, 1.771, -18.491], [-5.632, 4.135, -18.354], [-1.645, 3.972, -18.351], [-4.034, 1.245, -17.538], [-0.029, 1.075, -17.53], [-7.671, 4.591, -17.394], [-3.668, 3.439, -17.371], [-6.138, 2.45, -16.672], [-2.106, 5.6, -16.522], [-1.269, 2.748, -16.252], [-5.315, 5.301, -16.15], [-3.782, 1.683, -15.393], [-7.762, 0.632, -15.385], [-3.312, 3.769, -15.218], [-7.332, 4.042, -15.11], [-5.959, 1.645, -14.281], [-1.358, 4.605, -14.208], [-1.642, 1.328, -14.129], [-3.856, 5.606, -13.879], [-0.054, 4.351, -12.222], [-1.963, 2.795, -12.13], [-6.101, 2.851, -12.101], [-4.032, 4.177, -11.902], [0.002, 5.654, -10.108], [-6.036, 1.421, -10.085], [-1.971, 1.432, -10.056], [-3.999, 5.701, -9.99], [-6.031, 2.825, -8.049], [0.003, 4.271, -8.056], [-1.997, 2.837, -8.037], [-4.017, 4.249, -8.014], [-6.02, 1.419, -6.02], [-2.007, 1.419, -6.02], [-4.013, 0.0, -6.02], [0.0, 0.0, -6.02], [-4.013, 4.257, -4.013], [0.0, 4.257, -4.013], [-2.007, 2.838, -4.013], [-6.02, 2.838, -4.013], [-2.007, 1.419, -2.007], [-6.02, 1.419, -2.007], [0.0, 0.0, -2.007], [-4.013, 0.0, -2.007], [0.0, 4.257, 0.0], [-4.013, 4.257, 0.0], [-6.02, 2.838, 0.0], [-2.007, 2.838, 0.0], [-6.02, 1.419, 2.007], [-2.007, 1.419, 2.007], [-4.013, 0.0, 2.007], [0.0, 0.0, 2.007], [-4.013, 4.257, 4.013], [0.0, 4.257, 4.013], [-2.007, 2.838, 4.013], [-6.02, 2.838, 4.013], [-2.007, 1.419, 6.02], [-6.02, 1.419, 6.02], [0.0, 0.0, 6.02], [-4.013, 0.0, 6.02], [-6.011, 2.893, 7.972], [-3.987, 4.248, 8.001], [-0.026, 4.233, 8.037], [-2.015, 2.766, 8.116], [-6.071, 1.528, 9.968], [-4.089, 5.648, 10.01], [-7.957, 5.683, 10.023], [-2.024, 1.332, 10.189], [-4.165, 4.083, 11.957], [-6.504, 2.499, 12.248], [-7.054, 5.041, 12.276], [-2.191, 2.418, 12.432], [-1.149, 5.62, 13.323], [-4.701, 0.223, 13.4], [-0.367, 3.396, 13.492], [-4.479, 2.355, 13.499], [-6.972, 1.151, 14.309], [-2.971, 4.299, 14.35], [-6.097, 4.053, 14.744], [-2.161, 1.562, 14.838], [-0.577, 5.048, 15.54], [-4.602, 0.536, 15.556], [-0.183, 2.873, 15.644], [-4.234, 2.719, 15.706], [-6.634, 5.708, 16.494], [-2.61, 5.52, 16.513], [-6.243, 2.22, 16.645], [-2.202, 3.347, 16.658], [-0.705, 1.205, 17.402], [-4.73, 4.38, 17.422], [-3.835, 1.539, 17.885], [-7.864, 4.028, 17.881], [-2.35, 5.055, 18.673], [-6.37, 0.514, 18.657], [-1.929, 2.871, 18.825], [-5.942, 2.688, 18.82], [-4.382, 5.546, 19.615], [-0.366, 0.044, 19.613], [-7.971, 2.22, 19.768], [-3.963, 3.359, 19.765], [-2.468, 1.195, 20.558], [-6.472, 4.382, 20.536], [-5.612, 1.536, 21.044], [-1.585, 4.041, 21.007]]}, "structure_relaxed_in_r2scan": {"lattice_angstrom": [[0.0, 5.676, 0.0], [-8.027, 0.0, 0.0], [1.958, -1.245, 40.27]], "species": ["Co", "Co", "Si", "Si", "Si", "Si", "Co", "Co", "V", "V", "V", "V", "Co", "Co", "Si", "Ge", "Ge", "Co", "Ge", "Ge", "Ge", "Ge", "Ge", "Ge", "Ge", "Ge", "Ge", "Ge", "Ge", "Ge", "Ge", "Ge", "Ge", "Ge", "Ge", "Ge", "Ge", "Ge", "Ge", "Ge", "Ge", "Ge", "Ge", "Ge", "Ge", "Ge", "Ge", "Ge", "Ge", "Ge", "Ge", "Ge", "Ge", "Ge", "Ge", "Ge", "Ge", "Ge", "Ge", "Ge", "Ge", "Ge", "Ge", "Ge", "Ge", "Ge", "Ge", "Ge", "Ge", "Ge", "Ge", "Ge", "Ge", "Si", "Co", "Co", "V", "V", "V", "V", "Co", "Co", "Si", "Si", "Si", "Si", "Co", "Co", "V", "V", "V", "V", "Co", "Co", "Si", "Si", "Si", "Si", "Co", "Co", "V", "V", "V", "V"], "cartesian_positions_angstrom": [[-6.024, 0.601, -18.496], [-2.022, 1.778, -18.49], [-5.615, 4.118, -18.343], [-1.627, 3.97, -18.335], [-4.034, 1.25, -17.529], [-0.018, 1.078, -17.519], [-7.658, 4.597, -17.38], [-3.663, 3.441, -17.349], [-6.152, 2.469, -16.646], [-2.091, 5.593, -16.519], [-1.284, 2.722, -16.23], [-5.401, 5.348, -16.132], [-3.787, 1.71, -15.397], [-7.728, 0.576, -15.376], [-3.317, 3.788, -15.206], [-7.352, 3.985, -15.096], [-5.945, 1.665, -14.29], [-1.364, 4.599, -14.207], [-1.629, 1.306, -14.113], [-3.811, 5.638, -13.87], [-0.092, 4.366, -12.22], [-1.98, 2.756, -12.116], [-6.123, 2.852, -12.103], [-4.041, 4.16, -11.919], [-0.002, 5.649, -10.093], [-6.041, 1.419, -10.078], [-1.975, 1.423, -10.027], [-4.005, 5.694, -10.004], [-6.026, 2.827, -8.049], [0.006, 4.261, -8.047], [-2.003, 2.846, -8.028], [-4.021, 4.254, -8.014], [-6.02, 1.419, -6.02], [-2.007, 1.419, -6.02], [-4.013, 0.0, -6.02], [0.0, 0.0, -6.02], [-4.013, 4.257, -4.013], [0.0, 4.257, -4.013], [-2.007, 2.838, -4.013], [-6.02, 2.838, -4.013], [-2.007, 1.419, -2.007], [-6.02, 1.419, -2.007], [0.0, 0.0, -2.007], [-4.013, 0.0, -2.007], [0.0, 4.257, 0.0], [-4.013, 4.257, 0.0], [-6.02, 2.838, 0.0], [-2.007, 2.838, 0.0], [-6.02, 1.419, 2.007], [-2.007, 1.419, 2.007], [-4.013, 0.0, 2.007], [0.0, 0.0, 2.007], [-4.013, 4.257, 4.013], [0.0, 4.257, 4.013], [-2.007, 2.838, 4.013], [-6.02, 2.838, 4.013], [-2.007, 1.419, 6.02], [-6.02, 1.419, 6.02], [0.0, 0.0, 6.02], [-4.013, 0.0, 6.02], [-6.004, 2.906, 7.964], [-3.99, 4.268, 8.008], [-0.027, 4.237, 8.032], [-2.021, 2.78, 8.102], [-6.074, 1.556, 9.963], [-4.105, 5.671, 10.018], [-7.939, 5.706, 9.991], [-2.031, 1.353, 10.182], [-4.196, 4.079, 11.967], [-6.536, 2.459, 12.263], [-7.062, 5.039, 12.252], [-2.212, 2.398, 12.442], [-1.15, 5.623, 13.321], [-4.694, 0.221, 13.402], [-0.38, 3.414, 13.491], [-4.488, 2.338, 13.49], [-6.991, 1.127, 14.33], [-2.933, 4.272, 14.355], [-6.117, 4.068, 14.698], [-2.156, 1.563, 14.795], [-0.614, 5.047, 15.539], [-4.606, 0.53, 15.548], [-0.188, 2.877, 15.644], [-4.251, 2.709, 15.696], [-6.641, 5.678, 16.498], [-2.624, 5.543, 16.52], [-6.251, 2.192, 16.649], [-2.219, 3.364, 16.664], [-0.704, 1.2, 17.404], [-4.725, 4.376, 17.424], [-3.858, 1.543, 17.897], [-7.875, 4.023, 17.884], [-2.349, 5.032, 18.665], [-6.36, 0.529, 18.648], [-1.93, 2.856, 18.822], [-5.948, 2.699, 18.818], [-4.375, 5.546, 19.616], [-0.358, 0.029, 19.607], [-7.968, 2.196, 19.787], [-3.959, 3.371, 19.779], [-2.448, 1.184, 20.544], [-6.46, 4.377, 20.532], [-5.593, 1.536, 21.034], [-1.562, 4.03, 21.001]]}}, {"contact_face": "(101)", "contact_strains_percent": [3.0, -6.8], "area_angstrom2": 91.1, "formula": "Co37Ge105Si30V26", "electron_barrier_eV": 0.51, "hole_barrier_eV": 0.14, "interface_energy_J_per_m2": 1.86, "k_mesh": [4, 4, 1], "largest_force_eV_per_angstrom": 0.104, "relaxation_settled": true, "thickest_mixed_layer_angstrom": 0.0, "contact_atoms": 93, "contact_atoms_over_3.6_angstrom_from_the_semiconductors": 55, "structure_from_the_learned_potential": {"lattice_angstrom": [[8.027, 5.676, 0.0], [-8.027, 5.676, 0.0], [-5.056, 1.401, 37.892]], "species": ["V", "V", "Si", "V", "Si", "Si", "V", "V", "V", "Co", "Co", "Co", "Si", "Si", "Co", "Co", "Co", "Si", "Si", "Co", "Co", "Si", "Co", "Si", "Co", "Co", "Co", "V", "V", "Ge", "Ge", "Ge", "Ge", "Ge", "Ge", "Ge", "Ge", "Ge", "Ge", "Ge", "Ge", "Ge", "Ge", "Ge", "Ge", "Ge", "Ge", "Ge", "Ge", "Ge", "Ge", "Ge", "Ge", "Ge", "Ge", "Ge", "Ge", "Ge", "Ge", "Ge", "Ge", "Ge", "Ge", "Ge", "Ge", "Ge", "Ge", "Ge", "Ge", "Ge", "Ge", "Ge", "Ge", "Ge", "Ge", "Ge", "Ge", "Ge", "Ge", "Ge", "Ge", "Ge", "Ge", "Ge", "Ge", "Ge", "Ge", "Ge", "Ge", "Ge", "Ge", "Ge", "Ge", "Ge", "Ge", "Ge", "Ge", "Ge", "Ge", "Ge", "Ge", "Ge", "Ge", "Ge", "Ge", "Ge", "Ge", "Ge", "Ge", "Ge", "Ge", "Ge", "Ge", "Ge", "Ge", "Ge", "Ge", "Ge", "Ge", "Ge", "Ge", "Ge", "Ge", "Ge", "Ge", "Ge", "Ge", "Ge", "Ge", "Ge", "Ge", "Ge", "Ge", "Ge", "Co", "Co", "Co", "Co", "Co", "Co", "Si", "Co", "Si", "Si", "Si", "Co", "Co", "Si", "Co", "Si", "Co", "Co", "Co", "V", "V", "V", "Si", "Si", "Si", "V", "V", "V", "V", "V", "V", "Si", "Si", "Si", "V", "V", "V", "Co", "Co", "Co", "Si", "Si", "Si", "Co", "Co", "Co", "Co", "Co", "Co", "Si", "Si", "Si", "Co", "Co", "Co", "V", "V", "V", "Si", "Si", "Si", "V", "V", "V"], "cartesian_positions_angstrom": [[-1.876, 2.429, -16.145], [-4.437, 4.32, -15.987], [0.492, 2.936, -16.036], [-7.241, 6.158, -15.951], [-4.777, 6.802, -15.884], [-1.971, 4.908, -15.89], [1.971, 5.019, -15.921], [-3.333, 8.864, -15.771], [-0.517, 6.974, -15.718], [4.407, 5.921, -15.478], [2.119, 7.627, -15.313], [-0.762, 9.658, -15.249], [6.545, 6.06, -14.865], [1.447, 9.733, -14.732], [-0.088, 4.581, -14.715], [2.148, 2.613, -14.669], [-3.031, 6.357, -14.603], [4.176, 8.022, -14.602], [3.325, 4.327, -14.056], [-5.482, 5.881, -13.918], [-0.43, 2.183, -13.916], [-1.801, 8.089, -13.92], [-2.362, 3.82, -13.898], [1.113, 6.224, -13.796], [5.494, 4.614, -13.462], [0.38, 8.317, -13.393], [3.422, 6.345, -13.282], [-0.082, 10.99, -12.995], [-4.098, 7.894, -12.886], [-3.629, 5.189, -12.619], [1.388, 1.782, -12.58], [5.639, 7.226, -12.581], [-0.519, 4.199, -12.496], [1.971, 10.015, -12.143], [2.129, 7.609, -11.946], [-1.294, 9.033, -11.746], [3.894, 4.45, -11.697], [-7.985, 5.673, -10.305], [-3.941, 5.837, -10.208], [2.045, 1.547, -10.136], [-0.109, 5.5, -10.207], [6.01, 7.084, -10.068], [-1.907, 7.252, -10.084], [1.922, 6.854, -9.713], [4.054, 5.687, -9.661], [-3.997, 4.32, -8.133], [0.014, 10.026, -8.125], [-2.035, 2.83, -8.052], [-0.058, 4.248, -8.061], [1.983, 2.849, -8.042], [1.985, 8.578, -7.997], [-1.919, 8.515, -7.987], [4.051, 4.135, -7.872], [2.007, 7.095, -6.02], [-2.007, 7.095, -6.02], [6.02, 7.095, -6.02], [-6.02, 7.095, -6.02], [-4.013, 5.676, -6.02], [0.0, 0.0, -6.02], [0.0, 5.676, -6.02], [4.013, 5.676, -6.02], [-4.013, 4.257, -4.013], [0.0, 9.932, -4.013], [0.0, 4.257, -4.013], [4.013, 4.257, -4.013], [-2.007, 8.514, -4.013], [2.007, 2.838, -4.013], [2.007, 8.514, -4.013], [-2.007, 2.838, -4.013], [-2.007, 7.095, -2.007], [-6.02, 7.095, -2.007], [2.007, 7.095, -2.007], [6.02, 7.095, -2.007], [-8.027, 5.676, -2.007], [4.013, 5.676, -2.007], [-4.013, 5.676, -2.007], [0.0, 5.676, -2.007], [0.0, 9.932, 0.0], [4.013, 4.257, 0.0], [-4.013, 4.257, 0.0], [0.0, 4.257, 0.0], [2.007, 2.838, 0.0], [-2.007, 2.838, 0.0], [-2.007, 8.514, 0.0], [2.007, 8.514, 0.0], [-6.02, 7.095, 2.007], [6.02, 7.095, 2.007], [-2.007, 7.095, 2.007], [2.007, 7.095, 2.007], [4.013, 5.676, 2.007], [0.0, 5.676, 2.007], [-8.027, 5.676, 2.007], [-4.013, 5.676, 2.007], [4.013, 4.257, 4.013], [0.0, 4.257, 4.013], [0.0, 9.932, 4.013], [-4.013, 4.257, 4.013], [-2.007, 2.838, 4.013], [2.007, 8.514, 4.013], [2.007, 2.838, 4.013], [-2.007, 8.514, 4.013], [6.02, 7.095, 6.02], [2.007, 7.095, 6.02], [-6.02, 7.095, 6.02], [-2.007, 7.095, 6.02], [0.0, 5.676, 6.02], [-4.013, 5.676, 6.02], [4.013, 5.676, 6.02], [0.0, 0.0, 6.02], [-2.048, 8.623, 7.892], [3.922, 4.263, 8.0], [0.018, 4.217, 8.002], [0.026, 9.924, 8.03], [-3.976, 4.253, 8.058], [2.06, 8.529, 8.068], [1.982, 2.768, 8.085], [-2.017, 2.765, 8.137], [-1.938, 7.086, 9.705], [0.168, 5.906, 9.765], [3.891, 5.52, 10.084], [-0.073, 11.255, 10.075], [2.153, 7.284, 10.199], [5.898, 6.903, 10.182], [-3.604, 5.397, 10.228], [1.58, 1.705, 10.341], [3.154, 3.751, 11.704], [-2.005, 8.206, 11.8], [-0.047, 5.06, 11.968], [-4.98, 6.333, 12.107], [-2.482, 4.438, 12.241], [0.232, 2.58, 12.282], [2.45, 8.51, 12.491], [0.093, 10.563, 12.465], [5.649, 7.368, 12.658], [5.814, 4.548, 13.034], [-3.782, 8.086, 13.303], [-1.334, 6.364, 13.429], [1.609, 4.297, 13.437], [-6.005, 4.788, 13.759], [-3.677, 3.227, 13.858], [0.889, 6.383, 13.883], [-0.534, 1.023, 13.914], [3.723, 4.603, 13.971], [-1.639, 8.376, 14.158], [-4.932, 6.562, 14.631], [4.941, 6.354, 14.66], [2.122, 8.042, 14.715], [-2.3, 4.853, 14.771], [-0.407, 10.081, 14.795], [0.579, 2.835, 14.787], [-0.111, 4.917, 15.356], [2.772, 2.964, 15.378], [-2.902, 6.941, 15.436], [2.464, 5.69, 15.805], [-0.179, 7.552, 15.874], [5.198, 3.953, 15.87], [3.929, 7.801, 15.932], [1.317, 9.632, 15.976], [6.658, 5.972, 15.967], [-1.66, 2.757, 16.026], [1.063, 0.779, 16.092], [-4.353, 4.591, 16.082], [-4.589, 7.072, 17.272], [0.806, 3.289, 17.254], [-1.908, 5.228, 17.271], [3.223, 3.915, 17.351], [0.552, 5.756, 17.345], [-2.144, 7.748, 17.36], [-0.679, 9.8, 17.518], [4.689, 6.0, 17.513], [2.019, 7.832, 17.547], [-6.16, 4.86, 17.985], [-0.802, 1.084, 17.999], [-3.465, 2.936, 17.976], [1.318, 1.25, 18.545], [-1.338, 3.138, 18.52], [-4.03, 5.001, 18.514], [-0.396, 7.298, 18.594], [4.96, 3.59, 18.64], [2.306, 5.428, 18.644], [2.536, 2.979, 19.325], [-0.077, 4.812, 19.313], [-2.851, 6.765, 19.26], [0.801, 9.045, 19.332], [6.193, 5.295, 19.422], [3.535, 7.145, 19.432], [0.3, 11.123, 19.953], [5.655, 7.35, 19.972], [2.922, 9.19, 19.869], [-5.177, 6.219, 20.35], [0.156, 2.409, 20.445], [-2.559, 4.274, 20.381], [-1.109, 6.324, 20.49], [-3.72, 8.302, 20.572], [1.637, 4.482, 20.655], [-1.277, 8.877, 20.643], [4.066, 5.084, 20.697], [1.328, 6.968, 20.582]]}, "structure_relaxed_in_r2scan": {"lattice_angstrom": [[8.027, 5.676, 0.0], [-8.027, 5.676, 0.0], [-5.028, 1.431, 37.88]], "species": ["V", "V", "Si", "V", "Si", "Si", "V", "V", "V", "Co", "Co", "Co", "Si", "Si", "Co", "Co", "Co", "Si", "Si", "Co", "Co", "Si", "Co", "Si", "Co", "Co", "Co", "V", "V", "Ge", "Ge", "Ge", "Ge", "Ge", "Ge", "Ge", "Ge", "Ge", "Ge", "Ge", "Ge", "Ge", "Ge", "Ge", "Ge", "Ge", "Ge", "Ge", "Ge", "Ge", "Ge", "Ge", "Ge", "Ge", "Ge", "Ge", "Ge", "Ge", "Ge", "Ge", "Ge", "Ge", "Ge", "Ge", "Ge", "Ge", "Ge", "Ge", "Ge", "Ge", "Ge", "Ge", "Ge", "Ge", "Ge", "Ge", "Ge", "Ge", "Ge", "Ge", "Ge", "Ge", "Ge", "Ge", "Ge", "Ge", "Ge", "Ge", "Ge", "Ge", "Ge", "Ge", "Ge", "Ge", "Ge", "Ge", "Ge", "Ge", "Ge", "Ge", "Ge", "Ge", "Ge", "Ge", "Ge", "Ge", "Ge", "Ge", "Ge", "Ge", "Ge", "Ge", "Ge", "Ge", "Ge", "Ge", "Ge", "Ge", "Ge", "Ge", "Ge", "Ge", "Ge", "Ge", "Ge", "Ge", "Ge", "Ge", "Ge", "Ge", "Ge", "Ge", "Ge", "Ge", "Co", "Co", "Co", "Co", "Co", "Co", "Si", "Co", "Si", "Si", "Si", "Co", "Co", "Si", "Co", "Si", "Co", "Co", "Co", "V", "V", "V", "Si", "Si", "Si", "V", "V", "V", "V", "V", "V", "Si", "Si", "Si", "V", "V", "V", "Co", "Co", "Co", "Si", "Si", "Si", "Co", "Co", "Co", "Co", "Co", "Co", "Si", "Si", "Si", "Co", "Co", "Co", "V", "V", "V", "Si", "Si", "Si", "V", "V", "V"], "cartesian_positions_angstrom": [[-1.878, 2.416, -16.101], [-4.455, 4.318, -15.985], [0.494, 2.954, -16.007], [-7.265, 6.169, -15.938], [-4.799, 6.782, -15.884], [-1.99, 4.909, -15.884], [1.979, 5.05, -15.893], [-3.342, 8.848, -15.754], [-0.51, 6.973, -15.701], [4.466, 5.89, -15.466], [2.075, 7.642, -15.316], [-0.781, 9.657, -15.24], [6.558, 6.065, -14.768], [1.424, 9.743, -14.736], [-0.096, 4.608, -14.715], [2.154, 2.589, -14.65], [-3.06, 6.36, -14.596], [4.153, 8.006, -14.632], [3.327, 4.308, -14.043], [-5.511, 5.889, -13.902], [-0.434, 2.203, -13.88], [-1.802, 8.06, -13.912], [-2.385, 3.82, -13.895], [1.097, 6.232, -13.772], [5.491, 4.55, -13.442], [0.363, 8.309, -13.402], [3.417, 6.329, -13.311], [-0.036, 10.955, -12.959], [-4.11, 7.846, -12.882], [-3.654, 5.168, -12.594], [1.369, 1.804, -12.552], [5.566, 7.343, -12.581], [-0.526, 4.201, -12.49], [1.98, 9.958, -12.168], [2.133, 7.582, -11.949], [-1.276, 9.014, -11.74], [3.922, 4.445, -11.698], [-7.983, 5.643, -10.265], [-3.912, 5.862, -10.195], [2.036, 1.506, -10.106], [-0.121, 5.482, -10.172], [6.027, 7.086, -10.098], [-1.877, 7.266, -10.047], [1.919, 6.841, -9.721], [4.066, 5.689, -9.663], [-3.996, 4.314, -8.135], [0.017, 10.026, -8.098], [-2.033, 2.826, -8.06], [-0.057, 4.233, -8.043], [1.987, 2.856, -8.04], [1.975, 8.569, -8.0], [-1.91, 8.526, -7.965], [4.057, 4.134, -7.873], [2.007, 7.095, -6.02], [-2.007, 7.095, -6.02], [6.02, 7.095, -6.02], [-6.02, 7.095, -6.02], [-4.013, 5.676, -6.02], [0.0, 0.0, -6.02], [0.0, 5.676, -6.02], [4.013, 5.676, -6.02], [-4.013, 4.257, -4.013], [0.0, 9.932, -4.013], [0.0, 4.257, -4.013], [4.013, 4.257, -4.013], [-2.007, 8.514, -4.013], [2.007, 2.838, -4.013], [2.007, 8.514, -4.013], [-2.007, 2.838, -4.013], [-2.007, 7.095, -2.007], [-6.02, 7.095, -2.007], [2.007, 7.095, -2.007], [6.02, 7.095, -2.007], [-8.027, 5.676, -2.007], [4.013, 5.676, -2.007], [-4.013, 5.676, -2.007], [0.0, 5.676, -2.007], [0.0, 9.932, 0.0], [4.013, 4.257, 0.0], [-4.013, 4.257, 0.0], [0.0, 4.257, 0.0], [2.007, 2.838, 0.0], [-2.007, 2.838, 0.0], [-2.007, 8.514, 0.0], [2.007, 8.514, 0.0], [-6.02, 7.095, 2.007], [6.02, 7.095, 2.007], [-2.007, 7.095, 2.007], [2.007, 7.095, 2.007], [4.013, 5.676, 2.007], [0.0, 5.676, 2.007], [-8.027, 5.676, 2.007], [-4.013, 5.676, 2.007], [4.013, 4.257, 4.013], [0.0, 4.257, 4.013], [0.0, 9.932, 4.013], [-4.013, 4.257, 4.013], [-2.007, 2.838, 4.013], [2.007, 8.514, 4.013], [2.007, 2.838, 4.013], [-2.007, 8.514, 4.013], [6.02, 7.095, 6.02], [2.007, 7.095, 6.02], [-6.02, 7.095, 6.02], [-2.007, 7.095, 6.02], [0.0, 5.676, 6.02], [-4.013, 5.676, 6.02], [4.013, 5.676, 6.02], [0.0, 0.0, 6.02], [-2.06, 8.628, 7.884], [3.906, 4.252, 7.983], [0.008, 4.209, 7.987], [0.021, 9.914, 8.01], [-3.984, 4.262, 8.062], [2.058, 8.536, 8.053], [1.97, 2.765, 8.079], [-2.03, 2.764, 8.137], [-1.94, 7.081, 9.686], [0.167, 5.914, 9.732], [3.871, 5.525, 10.041], [-0.087, 11.249, 10.035], [2.143, 7.293, 10.183], [5.878, 6.878, 10.156], [-3.555, 5.354, 10.264], [1.5, 1.738, 10.345], [3.148, 3.784, 11.695], [-1.978, 8.178, 11.807], [-0.004, 5.109, 11.953], [-5.003, 6.365, 12.041], [-2.402, 4.376, 12.228], [0.142, 2.634, 12.253], [2.447, 8.527, 12.512], [0.07, 10.507, 12.409], [5.642, 7.342, 12.626], [5.85, 4.562, 13.095], [-3.775, 8.122, 13.282], [-1.304, 6.361, 13.432], [1.614, 4.31, 13.438], [-6.075, 4.834, 13.761], [-3.682, 3.224, 13.857], [0.908, 6.389, 13.892], [-0.523, 0.941, 13.897], [3.719, 4.612, 13.968], [-1.646, 8.354, 14.156], [-4.915, 6.561, 14.583], [4.994, 6.33, 14.674], [2.098, 8.052, 14.732], [-2.306, 4.854, 14.741], [-0.451, 10.076, 14.85], [0.584, 2.81, 14.746], [-0.116, 4.892, 15.356], [2.778, 2.951, 15.38], [-2.904, 6.94, 15.436], [2.464, 5.689, 15.79], [-0.177, 7.544, 15.866], [5.199, 3.946, 15.871], [3.924, 7.788, 15.911], [1.304, 9.639, 15.98], [6.664, 5.977, 16.01], [-1.661, 2.762, 16.023], [1.069, 0.781, 16.075], [-4.36, 4.584, 16.057], [-4.575, 7.087, 17.238], [0.809, 3.28, 17.224], [-1.902, 5.233, 17.247], [3.223, 3.922, 17.354], [0.555, 5.756, 17.338], [-2.139, 7.741, 17.37], [-0.666, 9.794, 17.542], [4.682, 6.0, 17.527], [2.016, 7.842, 17.537], [-6.152, 4.865, 17.987], [-0.792, 1.09, 18.019], [-3.458, 2.948, 17.963], [1.33, 1.254, 18.536], [-1.332, 3.147, 18.511], [-4.019, 5.015, 18.496], [-0.375, 7.308, 18.589], [4.972, 3.6, 18.625], [2.306, 5.445, 18.64], [2.54, 2.99, 19.322], [-0.08, 4.819, 19.31], [-2.832, 6.767, 19.282], [0.826, 9.052, 19.356], [6.199, 5.296, 19.43], [3.532, 7.172, 19.426], [0.308, 11.135, 19.954], [5.656, 7.358, 19.962], [2.946, 9.222, 19.886], [-5.162, 6.233, 20.346], [0.166, 2.425, 20.434], [-2.545, 4.288, 20.378], [-1.08, 6.338, 20.495], [-3.708, 8.325, 20.556], [1.643, 4.496, 20.648], [-1.259, 8.872, 20.665], [4.064, 5.116, 20.694], [1.353, 6.978, 20.624]]}}, {"contact_face": "(100)", "contact_strains_percent": [2.7, -6.8], "area_angstrom2": 68.3, "formula": "Co33Ge78Si30V24", "electron_barrier_eV": 0.69, "hole_barrier_eV": -0.04, "interface_energy_J_per_m2": 1.9, "rough_electron_barriers_at_the_semiconductors_upper_and_lower_faces_from_the_field_in_its_middle_eV": [0.74, 0.64], "k_mesh": [4, 4, 1], "largest_force_eV_per_angstrom": 0.085, "relaxation_settled": true, "thickest_mixed_layer_angstrom": 0.0, "contact_atoms": 87, "contact_atoms_over_3.6_angstrom_from_the_semiconductors": 58, "structure_from_the_learned_potential": {"lattice_angstrom": [[4.013, 5.676, 0.0], [-8.027, 5.676, 0.0], [0.689, 3.556, 40.905]], "species": ["Co", "Co", "Co", "V", "V", "V", "V", "V", "V", "Co", "Co", "Co", "Si", "Si", "Si", "Si", "Si", "Si", "Co", "Co", "Co", "Co", "Ge", "Ge", "Ge", "Ge", "Ge", "Ge", "Ge", "Ge", "Ge", "Ge", "Ge", "Ge", "Ge", "Ge", "Ge", "Ge", "Ge", "Ge", "Ge", "Ge", "Ge", "Ge", "Ge", "Ge", "Ge", "Ge", "Ge", "Ge", "Ge", "Ge", "Ge", "Ge", "Ge", "Ge", "Ge", "Ge", "Ge", "Ge", "Ge", "Ge", "Ge", "Ge", "Ge", "Ge", "Ge", "Ge", "Ge", "Ge", "Ge", "Ge", "Ge", "Ge", "Ge", "Ge", "Ge", "Ge", "Ge", "Ge", "Ge", "Ge", "Ge", "Ge", "Ge", "Ge", "Ge", "Ge", "Ge", "Ge", "Ge", "Ge", "Ge", "Ge", "Ge", "Ge", "Ge", "Ge", "Ge", "Ge", "Co", "Co", "Co", "Co", "Co", "Si", "Si", "Si", "Si", "Si", "Si", "Co", "Co", "Co", "V", "V", "V", "V", "V", "V", "Co", "Co", "Co", "Si", "Si", "Si", "Si", "Si", "Si", "Co", "Co", "Co", "V", "V", "V", "V", "V", "V", "Co", "Co", "Co", "Si", "Si", "Si", "Si", "Si", "Si", "Co", "Co", "Co", "V", "V", "V", "V", "V", "V", "Co", "Co", "Co", "Si", "Si", "Si", "Si", "Si", "Si"], "cartesian_positions_angstrom": [[-3.621, 3.02, -16.762], [-6.318, 4.887, -16.751], [-0.923, 1.07, -16.676], [-4.623, 7.224, -16.069], [-2.022, 5.305, -16.065], [0.722, 3.423, -15.949], [-2.086, 8.073, -15.749], [0.695, 6.194, -15.704], [-4.715, 9.933, -15.691], [-1.782, 2.796, -15.064], [-7.0, 6.554, -15.045], [-4.528, 4.686, -15.004], [0.107, 8.342, -14.539], [-2.585, 10.198, -14.41], [-1.063, 0.76, -14.295], [-0.623, 4.621, -14.156], [-5.765, 8.144, -14.077], [-3.418, 6.241, -14.031], [-1.319, 6.766, -13.847], [1.67, 4.638, -13.667], [-3.548, 8.392, -13.636], [0.046, 2.627, -13.434], [0.654, 6.472, -12.737], [-4.002, 4.353, -12.325], [-4.522, 9.888, -12.171], [-1.934, 2.827, -12.173], [-1.807, 8.27, -12.084], [0.958, 3.608, -11.564], [-4.058, 5.771, -10.224], [-6.083, 7.288, -10.186], [0.009, 0.012, -10.16], [-1.94, 6.996, -10.003], [-1.996, 1.442, -9.995], [0.097, 5.524, -10.019], [-4.044, 4.328, -8.128], [-4.006, 9.943, -8.091], [-1.992, 8.499, -8.046], [-6.005, 8.478, -8.023], [-2.03, 2.874, -8.008], [0.023, 4.218, -7.956], [-2.007, 7.095, -6.02], [-6.02, 7.095, -6.02], [2.007, 7.095, -6.02], [-4.013, 5.676, -6.02], [-8.027, 5.676, -6.02], [0.0, 5.676, -6.02], [-4.013, 4.257, -4.013], [-4.013, 9.932, -4.013], [0.0, 4.257, -4.013], [-2.007, 8.514, -4.013], [-6.02, 8.514, -4.013], [-2.007, 2.838, -4.013], [-2.007, 7.095, -2.007], [-6.02, 7.095, -2.007], [2.007, 7.095, -2.007], [-4.013, 5.676, -2.007], [-8.027, 5.676, -2.007], [0.0, 5.676, -2.007], [-4.013, 4.257, 0.0], [-4.013, 9.932, 0.0], [0.0, 4.257, 0.0], [-2.007, 8.514, 0.0], [-6.02, 8.514, 0.0], [-2.007, 2.838, 0.0], [-2.007, 7.095, 2.007], [-6.02, 7.095, 2.007], [2.007, 7.095, 2.007], [-4.013, 5.676, 2.007], [-8.027, 5.676, 2.007], [0.0, 5.676, 2.007], [-4.013, 4.257, 4.013], [-4.013, 9.932, 4.013], [0.0, 4.257, 4.013], [-2.007, 8.514, 4.013], [-6.02, 8.514, 4.013], [-2.007, 2.838, 4.013], [-2.007, 7.095, 6.02], [-6.02, 7.095, 6.02], [2.007, 7.095, 6.02], [-4.013, 5.676, 6.02], [-8.027, 5.676, 6.02], [0.0, 5.676, 6.02], [-0.009, 4.184, 7.965], [-5.993, 8.522, 8.017], [-4.024, 4.256, 8.037], [-2.022, 8.519, 8.035], [-4.0, 9.991, 8.073], [-2.032, 2.785, 8.08], [-0.039, 5.665, 9.867], [-2.026, 7.031, 9.986], [-4.025, 5.652, 10.058], [1.928, 7.07, 10.146], [-5.672, 7.48, 10.216], [3.792, 5.468, 10.302], [-4.937, 9.337, 11.949], [-0.065, 4.597, 12.041], [-6.952, 6.55, 12.146], [-4.279, 4.281, 12.18], [-1.871, 7.962, 12.248], [-2.089, 2.826, 12.253], [-0.086, 2.397, 13.414], [-5.162, 6.007, 13.506], [-0.899, 6.266, 13.649], [-3.727, 8.291, 13.71], [1.546, 4.493, 13.728], [-3.035, 6.17, 14.099], [-5.91, 8.066, 14.162], [2.797, 6.286, 14.326], [-2.401, 10.005, 14.355], [0.096, 8.019, 14.398], [-0.602, 4.294, 14.436], [-4.198, 4.392, 15.106], [-7.121, 6.346, 15.069], [-1.909, 2.641, 15.115], [-4.648, 9.793, 15.695], [-1.986, 7.866, 15.769], [0.686, 5.997, 15.803], [-4.603, 6.945, 15.996], [0.71, 3.152, 16.1], [-1.998, 5.143, 16.171], [-6.244, 4.632, 16.69], [-0.95, 0.9, 16.709], [-3.618, 2.751, 16.837], [-1.475, 2.962, 17.312], [-4.153, 4.839, 17.324], [-6.812, 6.695, 17.255], [-0.799, 6.736, 17.619], [-3.481, 8.63, 17.545], [1.901, 4.833, 17.557], [-0.232, 4.67, 18.103], [-2.935, 6.576, 18.098], [-5.6, 8.434, 18.057], [1.375, 6.95, 18.795], [-1.323, 8.85, 18.8], [-3.968, 10.747, 18.76], [-2.665, 4.093, 19.14], [-5.354, 5.977, 19.116], [0.013, 2.178, 19.095], [-1.049, 6.372, 19.841], [-3.728, 8.283, 19.809], [1.645, 4.481, 19.805], [-0.487, 4.305, 20.328], [-3.177, 6.217, 20.338], [-5.854, 8.096, 20.318], [0.174, 8.097, 20.626], [-2.509, 9.994, 20.619], [2.848, 6.204, 20.609], [-1.71, 2.592, 21.13], [-4.39, 4.483, 21.13], [-7.073, 6.381, 21.109], [0.682, 5.967, 21.83], [-1.994, 7.878, 21.839], [-4.681, 9.761, 21.819], [-1.963, 5.063, 22.172], [-4.652, 6.962, 22.149], [0.712, 3.196, 22.163], [-3.588, 2.767, 22.877], [-6.272, 4.672, 22.854], [-0.918, 0.882, 22.857], [-1.456, 2.936, 23.379], [-4.134, 4.835, 23.371], [-6.823, 6.75, 23.336], [-0.774, 6.71, 23.666], [-3.499, 8.632, 23.655], [1.891, 4.856, 23.662]]}, "structure_relaxed_in_r2scan": {"lattice_angstrom": [[4.013, 5.676, 0.0], [-8.027, 5.676, 0.0], [0.683, 3.561, 40.924]], "species": ["Co", "Co", "Co", "V", "V", "V", "V", "V", "V", "Co", "Co", "Co", "Si", "Si", "Si", "Si", "Si", "Si", "Co", "Co", "Co", "Co", "Ge", "Ge", "Ge", "Ge", "Ge", "Ge", "Ge", "Ge", "Ge", "Ge", "Ge", "Ge", "Ge", "Ge", "Ge", "Ge", "Ge", "Ge", "Ge", "Ge", "Ge", "Ge", "Ge", "Ge", "Ge", "Ge", "Ge", "Ge", "Ge", "Ge", "Ge", "Ge", "Ge", "Ge", "Ge", "Ge", "Ge", "Ge", "Ge", "Ge", "Ge", "Ge", "Ge", "Ge", "Ge", "Ge", "Ge", "Ge", "Ge", "Ge", "Ge", "Ge", "Ge", "Ge", "Ge", "Ge", "Ge", "Ge", "Ge", "Ge", "Ge", "Ge", "Ge", "Ge", "Ge", "Ge", "Ge", "Ge", "Ge", "Ge", "Ge", "Ge", "Ge", "Ge", "Ge", "Ge", "Ge", "Ge", "Co", "Co", "Co", "Co", "Co", "Si", "Si", "Si", "Si", "Si", "Si", "Co", "Co", "Co", "V", "V", "V", "V", "V", "V", "Co", "Co", "Co", "Si", "Si", "Si", "Si", "Si", "Si", "Co", "Co", "Co", "V", "V", "V", "V", "V", "V", "Co", "Co", "Co", "Si", "Si", "Si", "Si", "Si", "Si", "Co", "Co", "Co", "V", "V", "V", "V", "V", "V", "Co", "Co", "Co", "Si", "Si", "Si", "Si", "Si", "Si"], "cartesian_positions_angstrom": [[-3.624, 3.018, -16.773], [-6.295, 4.876, -16.758], [-0.907, 1.065, -16.691], [-4.622, 7.234, -16.05], [-1.986, 5.287, -16.048], [0.737, 3.41, -15.937], [-2.074, 8.068, -15.749], [0.705, 6.175, -15.699], [-4.726, 9.93, -15.689], [-1.778, 2.791, -15.075], [-6.982, 6.531, -15.042], [-4.528, 4.707, -14.972], [0.124, 8.354, -14.556], [-2.586, 10.179, -14.429], [-1.048, 0.778, -14.304], [-0.649, 4.608, -14.131], [-5.777, 8.097, -14.017], [-3.397, 6.261, -14.018], [-1.308, 6.781, -13.855], [1.697, 4.632, -13.682], [-3.568, 8.407, -13.641], [0.047, 2.632, -13.419], [0.671, 6.483, -12.786], [-4.009, 4.345, -12.312], [-4.51, 9.906, -12.162], [-1.934, 2.795, -12.127], [-1.798, 8.264, -12.107], [0.969, 3.593, -11.552], [-4.062, 5.782, -10.219], [-6.091, 7.286, -10.146], [0.008, 0.015, -10.148], [-1.939, 6.996, -10.018], [-1.987, 1.446, -9.966], [0.108, 5.52, -10.015], [-4.055, 4.324, -8.118], [-4.002, 9.938, -8.078], [-1.996, 8.488, -8.046], [-6.008, 8.494, -8.005], [-2.032, 2.886, -7.994], [0.023, 4.229, -7.952], [-2.007, 7.095, -6.02], [-6.02, 7.095, -6.02], [2.007, 7.095, -6.02], [-4.013, 5.676, -6.02], [-8.027, 5.676, -6.02], [0.0, 5.676, -6.02], [-4.013, 4.257, -4.013], [-4.013, 9.932, -4.013], [0.0, 4.257, -4.013], [-2.007, 8.514, -4.013], [-6.02, 8.514, -4.013], [-2.007, 2.838, -4.013], [-2.007, 7.095, -2.007], [-6.02, 7.095, -2.007], [2.007, 7.095, -2.007], [-4.013, 5.676, -2.007], [-8.027, 5.676, -2.007], [0.0, 5.676, -2.007], [-4.013, 4.257, 0.0], [-4.013, 9.932, 0.0], [0.0, 4.257, 0.0], [-2.007, 8.514, 0.0], [-6.02, 8.514, 0.0], [-2.007, 2.838, 0.0], [-2.007, 7.095, 2.007], [-6.02, 7.095, 2.007], [2.007, 7.095, 2.007], [-4.013, 5.676, 2.007], [-8.027, 5.676, 2.007], [0.0, 5.676, 2.007], [-4.013, 4.257, 4.013], [-4.013, 9.932, 4.013], [0.0, 4.257, 4.013], [-2.007, 8.514, 4.013], [-6.02, 8.514, 4.013], [-2.007, 2.838, 4.013], [-2.007, 7.095, 6.02], [-6.02, 7.095, 6.02], [2.007, 7.095, 6.02], [-4.013, 5.676, 6.02], [-8.027, 5.676, 6.02], [0.0, 5.676, 6.02], [-0.002, 4.19, 7.953], [-5.995, 8.526, 8.012], [-4.024, 4.233, 7.995], [-2.029, 8.51, 8.027], [-3.999, 9.979, 8.061], [-2.021, 2.8, 8.052], [-0.019, 5.677, 9.844], [-2.025, 7.039, 9.985], [-4.014, 5.628, 9.985], [1.941, 7.113, 10.122], [-5.642, 7.457, 10.184], [3.814, 5.516, 10.257], [-4.916, 9.351, 11.976], [-0.094, 4.684, 12.056], [-6.925, 6.551, 12.158], [-4.27, 4.331, 12.098], [-1.814, 7.97, 12.247], [-2.067, 2.895, 12.184], [-0.084, 2.39, 13.395], [-5.168, 5.977, 13.519], [-0.92, 6.27, 13.72], [-3.696, 8.284, 13.715], [1.555, 4.495, 13.746], [-3.06, 6.126, 14.1], [-5.901, 8.044, 14.154], [2.801, 6.302, 14.314], [-2.389, 9.996, 14.376], [0.089, 8.017, 14.413], [-0.61, 4.285, 14.414], [-4.186, 4.368, 15.135], [-7.12, 6.341, 15.068], [-1.926, 2.653, 15.118], [-4.657, 9.795, 15.683], [-2.004, 7.858, 15.76], [0.701, 5.983, 15.8], [-4.609, 6.938, 16.01], [0.696, 3.135, 16.081], [-1.992, 5.135, 16.16], [-6.239, 4.639, 16.7], [-0.954, 0.897, 16.705], [-3.62, 2.739, 16.849], [-1.476, 2.96, 17.316], [-4.145, 4.836, 17.334], [-6.814, 6.701, 17.252], [-0.809, 6.721, 17.621], [-3.48, 8.629, 17.543], [1.895, 4.818, 17.562], [-0.231, 4.666, 18.115], [-2.937, 6.576, 18.114], [-5.596, 8.434, 18.072], [1.375, 6.948, 18.793], [-1.316, 8.848, 18.799], [-3.968, 10.753, 18.759], [-2.663, 4.088, 19.156], [-5.357, 5.971, 19.123], [0.011, 2.173, 19.106], [-1.05, 6.365, 19.855], [-3.73, 8.277, 19.818], [1.645, 4.476, 19.821], [-0.484, 4.302, 20.343], [-3.18, 6.214, 20.348], [-5.853, 8.092, 20.327], [0.174, 8.091, 20.636], [-2.509, 9.988, 20.621], [2.849, 6.2, 20.616], [-1.709, 2.587, 21.14], [-4.392, 4.48, 21.14], [-7.068, 6.376, 21.118], [0.681, 5.96, 21.842], [-1.999, 7.872, 21.849], [-4.679, 9.749, 21.827], [-1.964, 5.064, 22.193], [-4.646, 6.968, 22.171], [0.72, 3.194, 22.185], [-3.588, 2.768, 22.886], [-6.273, 4.678, 22.857], [-0.912, 0.884, 22.861], [-1.46, 2.929, 23.392], [-4.142, 4.829, 23.386], [-6.826, 6.743, 23.356], [-0.774, 6.711, 23.682], [-3.481, 8.648, 23.686], [1.904, 4.854, 23.678]]}}, {"contact_face": "(100)", "contact_strains_percent": [1.1, -5.3], "area_angstrom2": 113.9, "formula": "Co61Ge132Si51V60", "electron_barrier_eV": 0.61, "hole_barrier_eV": 0.04, "interface_energy_J_per_m2": 1.96, "rough_electron_barriers_at_the_semiconductors_upper_and_lower_faces_from_the_field_in_its_middle_eV": [0.55, 0.66], "k_mesh": [4, 2, 1], "largest_force_eV_per_angstrom": 0.054, "relaxation_settled": true, "thickest_mixed_layer_angstrom": 0.8, "contact_atoms": 172, "contact_atoms_over_3.6_angstrom_from_the_semiconductors": 125, "structure_from_the_learned_potential": {"lattice_angstrom": [[-8.027, 5.676, 0.0], [-4.013, -11.351, 0.0], [0.931, 4.433, 43.273]], "species": ["Co", "Co", "Co", "Co", "Co", "Si", "Si", "Si", "Si", "Si", "Si", "Si", "Si", "Si", "Si", "Co", "Co", "Co", "Co", "Co", "V", "V", "V", "V", "V", "V", "V", "V", "V", "V", "Co", "Co", "Co", "Co", "Co", "Ge", "Ge", "Ge", "Ge", "Ge", "Ge", "Ge", "Ge", "Co", "Ge", "Ge", "Ge", "Ge", "Ge", "Ge", "Ge", "Ge", "Ge", "Ge", "Ge", "Ge", "Ge", "Ge", "Ge", "Ge", "Ge", "Ge", "Ge", "Ge", "Ge", "Ge", "Ge", "Ge", "Ge", "Ge", "Ge", "Ge", "Ge", "Ge", "Ge", "Ge", "Ge", "Ge", "Ge", "Ge", "Ge", "Ge", "Ge", "Ge", "Ge", "Ge", "Ge", "Ge", "Ge", "Ge", "Ge", "Ge", "Ge", "Ge", "Ge", "Ge", "Ge", "Ge", "Ge", "Ge", "Ge", "Ge", "Ge", "Ge", "Ge", "Ge", "Ge", "Ge", "Ge", "Ge", "Ge", "Ge", "Ge", "Ge", "Ge", "Ge", "Ge", "Ge", "Ge", "Ge", "Ge", "Ge", "Ge", "Ge", "Ge", "Ge", "Ge", "Ge", "Ge", "Ge", "Ge", "Ge", "Ge", "Ge", "Ge", "Ge", "Ge", "Ge", "Ge", "Ge", "Ge", "Ge", "Ge", "Ge", "Ge", "Ge", "Ge", "Ge", "Ge", "Ge", "Ge", "Ge", "Ge", "Ge", "Ge", "Ge", "Ge", "Si", "Ge", "Ge", "Ge", "Ge", "Ge", "Ge", "Ge", "Ge", "Ge", "Ge", "Ge", "Co", "Co", "Co", "Co", "Co", "V", "V", "V", "V", "V", "V", "V", "V", "V", "V", "Co", "Co", "Co", "Co", "Co", "Si", "Si", "Si", "Si", "Si", "Si", "Si", "Si", "Si", "Si", "Co", "Co", "Co", "Co", "Co", "V", "V", "V", "V", "V", "V", "V", "V", "V", "V", "Co", "Co", "Co", "Co", "Co", "Si", "Si", "Si", "Si", "Si", "Si", "Si", "Si", "Si", "Si", "Co", "Co", "Co", "Co", "Co", "V", "V", "V", "V", "V", "V", "V", "V", "V", "V", "Co", "Co", "Co", "Co", "Co", "Si", "Si", "Si", "Si", "Si", "Si", "Si", "Si", "Si", "Si", "Co", "Co", "Co", "Co", "Co", "V", "V", "V", "V", "V", "V", "V", "V", "V", "V", "Co", "Co", "Co", "Co", "Co", "Si", "Si", "Si", "Si", "Si", "Si", "Si", "Si", "Si", "Si", "Co", "Co", "Co", "Co", "Co", "V", "V", "V", "V", "V", "V", "V", "V", "V", "V"], "cartesian_positions_angstrom": [[-6.721, -7.193, -16.338], [-8.286, -0.384, -16.294], [-7.538, -3.799, -16.306], [-1.905, 0.764, -16.292], [-1.125, -2.666, -16.273], [-5.934, -5.297, -15.785], [-0.364, -0.726, -15.773], [-6.708, -1.854, -15.776], [-5.184, -8.639, -15.73], [-7.586, 1.59, -15.699], [-8.735, -7.511, -15.609], [-2.272, -6.448, -15.532], [-3.932, 0.452, -15.516], [-3.134, -3.006, -15.448], [-9.597, -4.117, -15.369], [-10.342, -6.125, -15.125], [-4.716, -1.514, -14.962], [-5.529, 1.899, -14.949], [-3.874, -5.01, -14.916], [-3.154, -8.359, -14.893], [-8.576, -2.195, -14.287], [-7.896, -5.496, -14.27], [-9.498, 1.149, -14.192], [-7.171, -8.823, -14.217], [-2.243, -0.965, -14.2], [-5.837, -3.588, -14.18], [-4.238, -10.293, -14.129], [-6.688, -0.02, -14.103], [-5.253, -6.893, -13.985], [-7.599, 3.41, -13.93], [-9.166, -7.494, -13.441], [-2.599, -6.639, -13.323], [-4.263, 0.36, -13.34], [-3.598, -2.994, -13.266], [-9.881, -3.573, -12.726], [-10.53, -5.832, -12.731], [-5.508, -1.652, -12.625], [-4.121, -5.084, -12.523], [-5.808, 1.925, -12.467], [-3.91, -8.344, -12.437], [-8.547, -0.493, -12.382], [-2.111, 1.234, -12.382], [-7.536, -3.72, -12.336], [-0.734, -0.832, -12.331], [-7.267, -6.917, -12.258], [-1.38, -3.082, -12.151], [-3.149, -1.183, -11.753], [-9.981, -4.377, -10.376], [-8.032, 5.523, -10.152], [-4.052, -5.307, -10.063], [-6.248, -4.121, -10.053], [-7.95, -5.873, -10.041], [-5.984, 1.304, -10.06], [-8.074, -0.006, -10.006], [-1.903, -4.093, -9.927], [-5.921, -9.969, -9.887], [-3.916, -0.021, -9.755], [-10.054, -2.936, -8.202], [-3.968, -7.016, -8.154], [-6.012, 2.786, -8.06], [-7.957, 4.281, -8.042], [-8.116, -1.436, -8.018], [-5.967, -8.436, -7.998], [-6.115, -2.807, -7.995], [-8.025, -7.154, -7.992], [-1.94, -2.762, -7.928], [-4.031, -1.514, -7.895], [-6.02, -4.257, -6.02], [-6.02, 1.419, -6.02], [-2.007, -4.257, -6.02], [-2.007, 1.419, -6.02], [-10.033, -4.257, -6.02], [-4.013, 0.0, -6.02], [-8.027, -5.676, -6.02], [0.0, 0.0, -6.02], [-4.013, -5.676, -6.02], [-8.027, 0.0, -6.02], [-4.013, -1.419, -4.013], [-8.027, -7.095, -4.013], [-8.027, 4.257, -4.013], [-4.013, -7.095, -4.013], [-8.027, -1.419, -4.013], [-6.02, -8.514, -4.013], [-6.02, -2.838, -4.013], [-10.033, -2.838, -4.013], [-2.007, -2.838, -4.013], [-6.02, 2.838, -4.013], [-2.007, 1.419, -2.007], [-6.02, -4.257, -2.007], [-10.033, -4.257, -2.007], [-2.007, -4.257, -2.007], [-6.02, 1.419, -2.007], [-4.013, -5.676, -2.007], [-4.013, 0.0, -2.007], [-8.027, 0.0, -2.007], [0.0, 0.0, -2.007], [-8.027, -5.676, -2.007], [-4.013, -7.095, 0.0], [-4.013, -1.419, 0.0], [-8.027, -1.419, 0.0], [-8.027, 4.257, 0.0], [-8.027, -7.095, 0.0], [-2.007, -2.838, 0.0], [-6.02, -8.514, 0.0], [-6.02, 2.838, 0.0], [-10.033, -2.838, 0.0], [-6.02, -2.838, 0.0], [-2.007, -4.257, 2.007], [-2.007, 1.419, 2.007], [-6.02, 1.419, 2.007], [-10.033, -4.257, 2.007], [-6.02, -4.257, 2.007], [0.0, 0.0, 2.007], [-4.013, -5.676, 2.007], [-8.027, -5.676, 2.007], [-8.027, 0.0, 2.007], [-4.013, 0.0, 2.007], [-8.027, 4.257, 4.013], [-4.013, -7.095, 4.013], [-8.027, -7.095, 4.013], [-8.027, -1.419, 4.013], [-4.013, -1.419, 4.013], [-10.033, -2.838, 4.013], [-2.007, -2.838, 4.013], [-6.02, -2.838, 4.013], [-6.02, 2.838, 4.013], [-6.02, -8.514, 4.013], [-10.033, -4.257, 6.02], [-2.007, -4.257, 6.02], [-6.02, -4.257, 6.02], [-6.02, 1.419, 6.02], [-2.007, 1.419, 6.02], [-8.027, 0.0, 6.02], [0.0, 0.0, 6.02], [-4.013, 0.0, 6.02], [-8.027, -5.676, 6.02], [-4.013, -5.676, 6.02], [-7.99, 4.077, 7.915], [-6.057, -2.665, 7.932], [-10.07, -2.784, 7.968], [-7.982, -7.156, 8.008], [-4.064, -7.059, 8.033], [-2.039, -2.873, 8.043], [-3.991, -1.357, 8.069], [-5.955, -8.564, 8.059], [-8.089, -1.324, 8.116], [-5.963, 2.728, 8.156], [-10.155, -4.426, 9.767], [-7.94, -5.505, 9.832], [-4.273, -5.499, 9.928], [-7.954, 5.268, 9.979], [-6.113, -3.891, 9.973], [-5.735, -10.084, 10.01], [-2.19, -4.253, 10.077], [-3.808, 0.027, 10.128], [-8.532, -0.308, 10.398], [-5.617, 1.717, 10.528], [-10.708, -3.493, 11.854], [-7.247, -6.534, 11.955], [-4.767, -6.121, 12.288], [-7.023, 0.42, 12.291], [-7.76, 4.101, 12.301], [-4.143, 2.635, 12.319], [-6.147, -2.937, 12.345], [-5.093, -9.65, 12.406], [-9.596, -1.39, 12.402], [-2.435, -3.687, 12.439], [-3.354, -0.618, 12.431], [-8.944, -4.937, 12.7], [-6.346, 2.478, 13.12], [-11.162, -5.259, 13.28], [-3.758, -7.839, 13.287], [-5.475, -0.977, 13.334], [-4.506, -4.189, 13.426], [-6.235, -8.073, 14.002], [-6.879, -4.75, 14.022], [-8.558, 2.095, 14.037], [-1.394, -0.204, 14.043], [-7.722, -1.41, 14.121], [-8.962, -6.915, 14.18], [-2.566, -5.635, 14.218], [-4.164, 1.088, 14.226], [-9.709, -3.257, 14.315], [-3.381, -2.254, 14.308], [-7.402, 4.06, 14.834], [-6.625, 0.609, 14.857], [-4.97, -6.19, 14.89], [-5.776, -2.795, 15.0], [-4.21, -9.564, 14.997], [-5.849, 2.556, 15.413], [-10.614, -5.341, 15.451], [-3.393, -7.616, 15.521], [-5.032, -0.819, 15.536], [-4.191, -4.251, 15.598], [-8.644, 0.303, 15.713], [-7.036, -6.503, 15.703], [-2.236, 1.457, 15.703], [-1.389, -1.952, 15.727], [-7.79, -3.133, 15.783], [-7.823, -8.444, 16.249], [-8.596, -5.055, 16.274], [-2.148, -3.891, 16.297], [-2.977, -0.494, 16.29], [-9.376, -1.634, 16.314], [-7.73, 2.257, 16.983], [-0.515, -0.002, 16.984], [-6.953, -1.138, 17.022], [-5.347, -7.951, 16.992], [-6.132, -4.587, 17.031], [-4.279, -2.471, 17.266], [-5.104, 0.943, 17.217], [-3.466, -5.91, 17.27], [-9.914, -7.041, 17.183], [-10.707, -3.623, 17.236], [-1.814, -1.989, 17.955], [-2.624, 1.421, 17.937], [-9.032, 0.276, 17.958], [-7.432, -6.546, 17.939], [-8.236, -3.146, 17.978], [-2.591, -3.938, 18.509], [-3.4, -0.52, 18.505], [-9.811, -1.674, 18.522], [-4.209, 2.872, 18.487], [-9.023, -5.096, 18.492], [-7.807, 4.007, 18.726], [-4.609, -9.616, 18.736], [-7.007, 0.607, 18.746], [-5.405, -6.224, 18.755], [-6.204, -2.81, 18.749], [-4.625, -4.274, 19.294], [-5.43, -0.86, 19.29], [-3.823, -7.68, 19.291], [-6.233, 2.548, 19.284], [-11.053, -5.403, 19.282], [-8.694, 2.061, 20.007], [-1.473, -0.215, 20.005], [-7.888, -1.349, 20.014], [-6.298, -8.168, 20.005], [-7.096, -4.762, 20.004], [-3.327, -2.278, 20.242], [-4.132, 1.131, 20.242], [-2.524, -5.686, 20.247], [-8.946, -6.826, 20.241], [-9.748, -3.428, 20.247], [-7.399, 4.04, 20.956], [-4.19, -9.585, 20.961], [-6.592, 0.638, 20.964], [-4.99, -6.18, 20.969], [-5.79, -2.772, 20.967], [-4.209, -4.233, 21.51], [-5.01, -0.825, 21.508], [-3.409, -7.64, 21.51], [-5.816, 2.582, 21.509], [-10.636, -5.371, 21.509], [-1.402, -1.96, 21.747], [-2.205, 1.442, 21.751], [-8.626, 0.313, 21.746], [-7.022, -6.504, 21.747], [-7.823, -3.097, 21.748], [-2.179, -3.904, 22.295], [-2.979, -0.502, 22.299], [-9.405, -1.634, 22.29], [-7.799, -8.447, 22.298], [-8.603, -5.042, 22.288], [-7.743, 2.265, 23.01], [-0.515, -0.018, 23.022], [-6.941, -1.142, 23.003], [-5.338, -7.961, 23.017], [-6.137, -4.556, 23.009], [-4.276, -2.488, 23.248], [-5.069, 0.922, 23.245], [-3.483, -5.889, 23.25], [-9.906, -7.029, 23.254], [-10.713, -3.62, 23.247], [-1.81, -2.004, 23.974], [-2.616, 1.404, 23.975], [-9.036, 0.272, 23.968], [-7.438, -6.537, 23.968], [-8.25, -3.127, 23.967], [-2.589, -3.944, 24.517], [-3.384, -0.546, 24.523], [-9.832, -1.667, 24.508], [-4.191, 2.871, 24.525], [-9.027, -5.075, 24.5], [-7.815, 3.994, 24.773], [-4.601, -9.624, 24.764], [-6.992, 0.611, 24.733], [-5.408, -6.209, 24.755], [-6.217, -2.801, 24.733], [-4.625, -4.262, 25.3], [-5.423, -0.861, 25.279], [-3.837, -7.674, 25.297], [-6.221, 2.546, 25.296], [-11.049, -5.405, 25.323], [-8.687, 1.994, 26.044], [-1.47, -0.219, 26.049], [-7.913, -1.28, 26.002], [-6.291, -8.17, 26.045], [-7.098, -4.763, 25.997], [-3.296, -2.301, 26.274], [-4.108, 1.105, 26.261], [-2.515, -5.676, 26.259], [-8.949, -6.792, 26.254], [-9.773, -3.43, 26.232]]}, "structure_relaxed_in_r2scan": {"lattice_angstrom": [[-8.027, 5.676, 0.0], [-4.013, -11.351, 0.0], [0.943, 4.438, 43.28]], "species": ["Co", "Co", "Co", "Co", "Co", "Si", "Si", "Si", "Si", "Si", "Si", "Si", "Si", "Si", "Si", "Co", "Co", "Co", "Co", "Co", "V", "V", "V", "V", "V", "V", "V", "V", "V", "V", "Co", "Co", "Co", "Co", "Co", "Ge", "Ge", "Ge", "Ge", "Ge", "Ge", "Ge", "Ge", "Co", "Ge", "Ge", "Ge", "Ge", "Ge", "Ge", "Ge", "Ge", "Ge", "Ge", "Ge", "Ge", "Ge", "Ge", "Ge", "Ge", "Ge", "Ge", "Ge", "Ge", "Ge", "Ge", "Ge", "Ge", "Ge", "Ge", "Ge", "Ge", "Ge", "Ge", "Ge", "Ge", "Ge", "Ge", "Ge", "Ge", "Ge", "Ge", "Ge", "Ge", "Ge", "Ge", "Ge", "Ge", "Ge", "Ge", "Ge", "Ge", "Ge", "Ge", "Ge", "Ge", "Ge", "Ge", "Ge", "Ge", "Ge", "Ge", "Ge", "Ge", "Ge", "Ge", "Ge", "Ge", "Ge", "Ge", "Ge", "Ge", "Ge", "Ge", "Ge", "Ge", "Ge", "Ge", "Ge", "Ge", "Ge", "Ge", "Ge", "Ge", "Ge", "Ge", "Ge", "Ge", "Ge", "Ge", "Ge", "Ge", "Ge", "Ge", "Ge", "Ge", "Ge", "Ge", "Ge", "Ge", "Ge", "Ge", "Ge", "Ge", "Ge", "Ge", "Ge", "Ge", "Ge", "Ge", "Ge", "Ge", "Ge", "Ge", "Ge", "Ge", "Ge", "Si", "Ge", "Ge", "Ge", "Ge", "Ge", "Ge", "Ge", "Ge", "Ge", "Ge", "Ge", "Co", "Co", "Co", "Co", "Co", "V", "V", "V", "V", "V", "V", "V", "V", "V", "V", "Co", "Co", "Co", "Co", "Co", "Si", "Si", "Si", "Si", "Si", "Si", "Si", "Si", "Si", "Si", "Co", "Co", "Co", "Co", "Co", "V", "V", "V", "V", "V", "V", "V", "V", "V", "V", "Co", "Co", "Co", "Co", "Co", "Si", "Si", "Si", "Si", "Si", "Si", "Si", "Si", "Si", "Si", "Co", "Co", "Co", "Co", "Co", "V", "V", "V", "V", "V", "V", "V", "V", "V", "V", "Co", "Co", "Co", "Co", "Co", "Si", "Si", "Si", "Si", "Si", "Si", "Si", "Si", "Si", "Si", "Co", "Co", "Co", "Co", "Co", "V", "V", "V", "V", "V", "V", "V", "V", "V", "V", "Co", "Co", "Co", "Co", "Co", "Si", "Si", "Si", "Si", "Si", "Si", "Si", "Si", "Si", "Si", "Co", "Co", "Co", "Co", "Co", "V", "V", "V", "V", "V", "V", "V", "V", "V", "V"], "cartesian_positions_angstrom": [[-6.755, -7.204, -16.325], [-8.318, -0.381, -16.285], [-7.55, -3.8, -16.296], [-1.923, 0.754, -16.27], [-1.136, -2.658, -16.254], [-5.973, -5.313, -15.744], [-0.379, -0.72, -15.73], [-6.743, -1.851, -15.765], [-5.214, -8.648, -15.707], [-7.617, 1.586, -15.657], [-8.778, -7.528, -15.6], [-2.306, -6.448, -15.525], [-3.967, 0.466, -15.497], [-3.144, -3.036, -15.445], [-9.619, -4.118, -15.385], [-10.358, -6.109, -15.081], [-4.72, -1.53, -14.972], [-5.577, 1.896, -14.88], [-3.915, -5.028, -14.859], [-3.164, -8.36, -14.854], [-8.608, -2.215, -14.275], [-7.943, -5.469, -14.239], [-9.526, 1.123, -14.146], [-7.203, -8.765, -14.16], [-2.308, -0.955, -14.197], [-5.832, -3.556, -14.186], [-4.245, -10.27, -14.074], [-6.69, -0.06, -14.09], [-5.252, -6.948, -13.963], [-7.557, 3.427, -13.9], [-9.175, -7.461, -13.429], [-2.585, -6.676, -13.325], [-4.298, 0.31, -13.325], [-3.566, -3.004, -13.267], [-9.872, -3.547, -12.693], [-10.528, -5.804, -12.704], [-5.434, -1.682, -12.652], [-4.007, -5.107, -12.469], [-5.659, 1.949, -12.418], [-3.894, -8.343, -12.367], [-8.56, -0.518, -12.366], [-2.155, 1.264, -12.35], [-7.527, -3.733, -12.319], [-0.75, -0.782, -12.369], [-7.242, -6.884, -12.238], [-1.368, -3.058, -12.135], [-3.118, -1.183, -11.716], [-9.967, -4.376, -10.34], [-8.04, 5.537, -10.163], [-4.05, -5.244, -10.011], [-6.271, -4.13, -10.021], [-7.949, -5.887, -10.021], [-5.975, 1.308, -10.046], [-8.056, -0.025, -9.998], [-1.862, -4.085, -9.924], [-5.92, -9.967, -9.871], [-3.911, -0.019, -9.72], [-10.049, -2.932, -8.185], [-3.972, -7.014, -8.155], [-6.024, 2.787, -8.048], [-7.957, 4.295, -8.044], [-8.108, -1.439, -8.007], [-5.979, -8.426, -7.994], [-6.109, -2.797, -7.984], [-8.041, -7.161, -7.969], [-1.933, -2.758, -7.919], [-4.026, -1.526, -7.887], [-6.02, -4.257, -6.02], [-6.02, 1.419, -6.02], [-2.007, -4.257, -6.02], [-2.007, 1.419, -6.02], [-10.033, -4.257, -6.02], [-4.013, 0.0, -6.02], [-8.027, -5.676, -6.02], [0.0, 0.0, -6.02], [-4.013, -5.676, -6.02], [-8.027, 0.0, -6.02], [-4.013, -1.419, -4.013], [-8.027, -7.095, -4.013], [-8.027, 4.257, -4.013], [-4.013, -7.095, -4.013], [-8.027, -1.419, -4.013], [-6.02, -8.514, -4.013], [-6.02, -2.838, -4.013], [-10.033, -2.838, -4.013], [-2.007, -2.838, -4.013], [-6.02, 2.838, -4.013], [-2.007, 1.419, -2.007], [-6.02, -4.257, -2.007], [-10.033, -4.257, -2.007], [-2.007, -4.257, -2.007], [-6.02, 1.419, -2.007], [-4.013, -5.676, -2.007], [-4.013, 0.0, -2.007], [-8.027, 0.0, -2.007], [0.0, 0.0, -2.007], [-8.027, -5.676, -2.007], [-4.013, -7.095, 0.0], [-4.013, -1.419, 0.0], [-8.027, -1.419, 0.0], [-8.027, 4.257, 0.0], [-8.027, -7.095, 0.0], [-2.007, -2.838, 0.0], [-6.02, -8.514, 0.0], [-6.02, 2.838, 0.0], [-10.033, -2.838, 0.0], [-6.02, -2.838, 0.0], [-2.007, -4.257, 2.007], [-2.007, 1.419, 2.007], [-6.02, 1.419, 2.007], [-10.033, -4.257, 2.007], [-6.02, -4.257, 2.007], [0.0, 0.0, 2.007], [-4.013, -5.676, 2.007], [-8.027, -5.676, 2.007], [-8.027, 0.0, 2.007], [-4.013, 0.0, 2.007], [-8.027, 4.257, 4.013], [-4.013, -7.095, 4.013], [-8.027, -7.095, 4.013], [-8.027, -1.419, 4.013], [-4.013, -1.419, 4.013], [-10.033, -2.838, 4.013], [-2.007, -2.838, 4.013], [-6.02, -2.838, 4.013], [-6.02, 2.838, 4.013], [-6.02, -8.514, 4.013], [-10.033, -4.257, 6.02], [-2.007, -4.257, 6.02], [-6.02, -4.257, 6.02], [-6.02, 1.419, 6.02], [-2.007, 1.419, 6.02], [-8.027, 0.0, 6.02], [0.0, 0.0, 6.02], [-4.013, 0.0, 6.02], [-8.027, -5.676, 6.02], [-4.013, -5.676, 6.02], [-7.982, 4.079, 7.898], [-6.048, -2.671, 7.92], [-10.068, -2.791, 7.966], [-7.981, -7.156, 7.996], [-4.054, -7.053, 8.027], [-2.031, -2.865, 8.033], [-3.989, -1.361, 8.054], [-5.947, -8.55, 8.04], [-8.085, -1.342, 8.102], [-5.958, 2.733, 8.151], [-10.132, -4.428, 9.773], [-7.906, -5.489, 9.788], [-4.271, -5.507, 9.922], [-7.946, 5.273, 9.948], [-6.082, -3.873, 9.97], [-5.714, -10.066, 9.968], [-2.185, -4.259, 10.064], [-3.755, 0.018, 10.109], [-8.531, -0.327, 10.388], [-5.574, 1.692, 10.538], [-10.716, -3.488, 11.858], [-7.249, -6.533, 11.926], [-4.789, -6.135, 12.275], [-6.996, 0.395, 12.252], [-7.675, 4.121, 12.253], [-4.132, 2.656, 12.368], [-6.125, -2.949, 12.351], [-5.085, -9.641, 12.34], [-9.623, -1.365, 12.418], [-2.448, -3.622, 12.41], [-3.334, -0.651, 12.41], [-8.923, -4.888, 12.648], [-6.345, 2.458, 13.096], [-11.153, -5.256, 13.282], [-3.765, -7.839, 13.3], [-5.462, -0.943, 13.364], [-4.497, -4.218, 13.441], [-6.183, -8.104, 13.997], [-6.874, -4.722, 14.02], [-8.534, 2.074, 14.021], [-1.374, -0.141, 14.04], [-7.691, -1.413, 14.1], [-9.011, -6.836, 14.148], [-2.602, -5.596, 14.199], [-4.181, 1.035, 14.23], [-9.734, -3.28, 14.302], [-3.435, -2.246, 14.283], [-7.428, 4.053, 14.773], [-6.638, 0.609, 14.86], [-4.974, -6.201, 14.905], [-5.79, -2.797, 14.979], [-4.212, -9.561, 14.991], [-5.859, 2.568, 15.38], [-10.645, -5.36, 15.465], [-3.397, -7.618, 15.521], [-5.066, -0.833, 15.564], [-4.212, -4.256, 15.604], [-8.666, 0.296, 15.694], [-7.054, -6.502, 15.668], [-2.253, 1.469, 15.702], [-1.42, -1.951, 15.685], [-7.814, -3.136, 15.774], [-7.839, -8.435, 16.248], [-8.614, -5.059, 16.283], [-2.161, -3.891, 16.301], [-2.997, -0.485, 16.28], [-9.385, -1.638, 16.31], [-7.749, 2.265, 16.964], [-0.553, 0.012, 16.98], [-6.989, -1.121, 17.023], [-5.366, -7.926, 16.981], [-6.159, -4.578, 17.025], [-4.261, -2.487, 17.258], [-5.1, 0.949, 17.211], [-3.457, -5.909, 17.265], [-9.898, -7.06, 17.18], [-10.693, -3.635, 17.231], [-1.812, -1.985, 17.933], [-2.628, 1.425, 17.93], [-9.032, 0.278, 17.948], [-7.435, -6.549, 17.923], [-8.238, -3.149, 17.973], [-2.581, -3.93, 18.517], [-3.395, -0.515, 18.503], [-9.806, -1.669, 18.522], [-4.204, 2.878, 18.497], [-9.019, -5.095, 18.5], [-7.802, 4.011, 18.714], [-4.602, -9.606, 18.727], [-7.001, 0.614, 18.74], [-5.402, -6.216, 18.748], [-6.196, -2.805, 18.738], [-4.62, -4.272, 19.307], [-5.427, -0.858, 19.302], [-3.822, -7.674, 19.303], [-6.231, 2.552, 19.294], [-11.053, -5.402, 19.292], [-8.679, 2.055, 20.009], [-1.456, -0.224, 20.005], [-7.871, -1.357, 20.016], [-6.283, -8.172, 20.01], [-7.081, -4.767, 20.008], [-3.346, -2.264, 20.246], [-4.151, 1.142, 20.248], [-2.542, -5.674, 20.253], [-8.963, -6.813, 20.249], [-9.769, -3.415, 20.252], [-7.406, 4.045, 20.955], [-4.197, -9.58, 20.96], [-6.598, 0.643, 20.965], [-4.996, -6.174, 20.971], [-5.795, -2.768, 20.966], [-4.22, -4.232, 21.527], [-5.023, -0.827, 21.525], [-3.422, -7.639, 21.525], [-5.828, 2.583, 21.524], [-10.648, -5.37, 21.524], [-1.414, -1.96, 21.749], [-2.217, 1.442, 21.752], [-8.636, 0.312, 21.748], [-7.033, -6.505, 21.752], [-7.835, -3.097, 21.749], [-2.185, -3.899, 22.314], [-2.986, -0.497, 22.315], [-9.413, -1.629, 22.308], [-7.805, -8.444, 22.319], [-8.61, -5.038, 22.304], [-7.762, 2.278, 23.02], [-0.535, -0.0, 23.031], [-6.961, -1.131, 23.018], [-5.354, -7.949, 23.032], [-6.156, -4.544, 23.023], [-4.264, -2.497, 23.266], [-5.056, 0.912, 23.262], [-3.472, -5.898, 23.268], [-9.889, -7.038, 23.268], [-10.701, -3.625, 23.262], [-1.811, -2.001, 23.98], [-2.614, 1.404, 23.984], [-9.037, 0.274, 23.975], [-7.44, -6.535, 23.977], [-8.249, -3.126, 23.971], [-2.586, -3.941, 24.543], [-3.381, -0.542, 24.545], [-9.825, -1.661, 24.536], [-4.183, 2.876, 24.556], [-9.022, -5.07, 24.523], [-7.807, 4.007, 24.776], [-4.596, -9.618, 24.784], [-6.995, 0.616, 24.748], [-5.408, -6.207, 24.776], [-6.211, -2.799, 24.748], [-4.626, -4.267, 25.329], [-5.425, -0.859, 25.314], [-3.834, -7.671, 25.33], [-6.221, 2.549, 25.317], [-11.048, -5.401, 25.358], [-8.677, 2.012, 26.053], [-1.458, -0.23, 26.062], [-7.898, -1.295, 26.021], [-6.274, -8.178, 26.068], [-7.096, -4.765, 26.018], [-3.327, -2.286, 26.295], [-4.132, 1.108, 26.284], [-2.534, -5.667, 26.288], [-8.974, -6.767, 26.29], [-9.8, -3.417, 26.251]]}}], "notes_on_the_results": {"notes": ["at hole barriers under 0.02 eV the Fermi level is inside r²SCAN's own valence band, whose holes may hold the barrier up", "the search could add or remove atoms at the chemical potentials given, as if from a reservoir, and the interface energy includes what that gained; had the two crystals been their only source, with pure elements left over, the same cells would give 2.44 J/m², or less if those elements reacted in turn"]}, "run_times": ["structure search with the learned potential PET-MAD, 5 runs (104 to 304 atoms): 378 to 1,450 s each on 16 vCPUs (AMD EPYC, Intel Xeon).", "r²SCAN relaxation in our DFT code, 3 runs (104 to 198 atoms): 135 to 569 s each on 16 vCPUs (Intel Xeon).", "r²SCAN single point in our DFT code (104 atoms): 1,039 s on 16 vCPUs (Intel Xeon).", "r²SCAN single point in our DFT code, 3 runs (165 to 304 atoms): 185 to 394 s each on 60 vCPUs (AMD EPYC).", "r²SCAN relaxation in our DFT code (304 atoms): 889 s on 60 vCPUs (Intel Xeon)."]}